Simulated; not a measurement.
{"formula": "MoP2O8", "space_group": "P2_12_12", "property": "electronic permittivity and Born charges", "method": {"name": "HSE06 perturbation theory, with the ions held, on the structure from r²SCAN+rVV10", "program": "dft", "known_error": "In our tests of HSE06 on 19 crystals without moments, the electronic permittivity was typically 2% from the measured one, and at worst 35% too low."}, "notes": ["The indices and the reflectance, at normal incidence, hold well below the gap and above the vibrations, and the polarisability is by Clausius and Mossotti's relation. A single permittivity is a mean over directions, and the single index and the reflectance follow from the mean electronic permittivity. The principal indices are listed lowest first, and the birefringence is their spread.", "Tensors have x along a and y in the plane of a and b, and a Born tensor is that of the atom at its site's listed position, with a row for each direction of the field. An element's sites are numbered in the structure's order.", "The structure's stability wasn't tested in HSE06.", "The remaining notes are on the crystal's structure and ground state.", "In a wide-gap oxide of Ti, V, Nb, Ta, Mo or W, the gap in r²SCAN+rVV10 is typically 0 to 15% below the measured edge of absorption, by our tests."], "structure": {"cell": {"a": 4.89, "b": 7.315, "c": 7.616}, "sites": [["Mo", "2a", 0, 0, 0.2112], ["P", "4c", 0.2434, 0.8875, 0.6406], ["O", "2a", 0, 0, 0.7256], ["O", "2b", 0, 0.5, 0.2941], ["O", "4c", 0.2144, 0.8886, 0.0766], ["O", "4c", 0.2214, 0.8792, 0.4466], ["O", "4c", 0.2515, 0.2079, 0.2644]], "relaxed_in": "r²SCAN+rVV10", "starting_structure": "a calculated one from the Alexandria database"}, "values": {"electronic_permittivity": 2.87, "refractive_index": 1.69, "principal_refractive_indices": [1.661, 1.687, 1.733], "birefringence": 0.072, "reflectance_below_the_gap": 0.066, "electronic_polarisability_Å3_per_formula_unit": 12.5, "electronic_permittivity_tensor": [[2.85, 0, 0], [0, 3.0, 0], [0, 0, 2.76]], "born_charges_e": [{"site": "Mo", "mean": 4.62, "tensor": [[4.53, 0.31, 0], [0.71, 5.31, 0], [0, 0, 4.02]]}, {"site": "P", "mean": 4.03, "tensor": [[4.22, -0.4, 0.52], [0.05, 4.52, -0.33], [-0.02, -0.32, 3.37]]}, {"site": "O1", "mean": -1.79, "tensor": [[-2.54, 1.2, 0], [1.08, -1.72, 0], [0, 0, -1.1]]}, {"site": "O2", "mean": -1.85, "tensor": [[-2.74, 1.18, 0], [1.21, -1.86, 0], [0, 0, -0.97]]}, {"site": "O3", "mean": -1.03, "tensor": [[-1.13, 0.38, 0.56], [0.38, -1.0, -0.46], [0.58, -0.49, -0.97]]}, {"site": "O4", "mean": -1.6, "tensor": [[-1.34, 0.2, -0.69], [0.16, -1.31, 0.4], [-0.39, 0.23, -2.14]]}, {"site": "O5", "mean": -1.89, "tensor": [[-1.36, -1.03, -0.4], [-0.84, -3.08, -0.95], [-0.29, -0.77, -1.24]]}]}, "ground_state": {"method": "r²SCAN+rVV10", "program": "dft", "energy_above_hull_meV_per_atom": 0, "magnetic_order": "none"}, "notes_on_the_results": {"notes": ["Light that passes straight through the layers has indices of 1.687 and 1.733, which differ by 0.046."]}, "run_times": {"this_property": ["HSE06 single point (22 atoms, 8 k-points): 12 s on 16 vCPUs (AMD EPYC).", "HSE06 DFPT permittivity and Born charges with their ground state (22 atoms, 8 k-points, further k-points of its own for the field's response): 54 s on 16 vCPUs (AMD EPYC).", "Together these used 18 vCPU-minutes."]}}